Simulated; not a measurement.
{"formula": "FeRh2Zn", "space_group": "Fm-3m", "property": "orbital make-up of the electronic states", "method": {"name": "r²SCAN, with Löwdin's projections of the states", "program": "our DFT code", "known_error": "In our tests on 61 crystals, our DFT code and VASP agreed within 0.05 eV on a centre and 1 point on a share nine times in ten, but another choice of orbitals often changes a share by 10 to 60% of itself, and typically moves a centre by 0.1 eV, or by 0.3 for an early metal's d and 0.7 for a metal's p."}, "notes": ["Our DFT code projects the states on free atoms' orbitals, made orthogonal by Löwdin's method, and our own script averages over energy, so counts and shares are approximate.", "A shell's centre is the mean energy of the middle 80% of its filled states, over all its element's atoms, and its marks are the means around their 10% and 90% points. Its count includes its share of the bonds, so a formally empty shell has one too.", "In our tests against measurement (in arXiv:1505.05245 and arXiv:2007.11150), r²SCAN put the d states of Zn and Cd 1.6 to 3.2 eV too high.", "Energies are from the Fermi level, and states are counted down to −12 eV, or −17 for Zn 3d. A shell may have gaps between its marks, so its centre is a mean and needn't be a level. Weight in a distant band can pull a mark far out, and the centre too.", "Densities of states are of both spins, and are converged to about 5%, except beside narrow peaks and in dips. Those at the Fermi level are averaged over about 0.1 eV, so beside a steep edge they take in its tail.", "The rest of the states lies in shells that aren't named, such as most elements' outer s, or in no orbital, as between the atoms. Most metals' empty p shells aren't projected on, so their neighbours' counts and shares take in part of that weight.", "The remaining notes are on the crystal's structure and ground state.", "r²SCAN can give a metal moments that are too large, or that the real one lacks, and can choose the wrong order."], "structure": {"cell": {"a": 5.963}, "sites": [["Fe", "4a", 0, 0, 0], ["Rh", "8c", 0.25, 0.25, 0.25], ["Zn", "4b", 0.5, 0.5, 0.5]], "relaxed_in": "r²SCAN", "starting_structure": "a calculated one from the Open Quantum Materials Database"}, "values": {"filled_shells": {"Fe 3d": {"electrons_per_atom": 6.4, "centre_eV": -3.39, "lower_mark_eV": -5.0, "upper_mark_eV": -1.0}, "Rh 4d": {"electrons_per_atom": 8.6, "centre_eV": -2.3, "lower_mark_eV": -4.9, "upper_mark_eV": -0.6}, "Zn 3d": {"electrons_per_atom": 10.0, "centre_eV": -6.76, "lower_mark_eV": -6.9, "upper_mark_eV": -5.7}}, "states_at_the_fermi_level_per_eV_per_atom": 0.37, "mean_states_per_eV_per_atom_in_ranges_from_the_fermi_level": {"−1.5 to 0 eV": 1.18, "−0.3 to 0 eV": 0.65, "0 to 0.3 eV": 0.23, "0 to 1.5 eV": 0.44}, "shares_at_the_fermi_level_percent": {"Rh 4d": 66, "Fe 3d": 14, "Zn 3d": 1, "the rest": 19}, "states_at_the_fermi_level_per_eV_per_atom_of_its_element": {"Fe 3d": 0.21, "Rh 4d": 0.5, "Zn 3d": 0.013}}, "ground_state": {"method": "r²SCAN", "program": "our DFT code", "energy_above_hull_meV_per_atom": 0, "magnetic_order": "ferromagnetic"}, "notes_on_the_results": {"notes": ["Within 1.5 eV of the Fermi level the density of states, per eV and atom and averaged over about 0.1 eV, is highest (1.60) at −0.55 eV. Within 1.5 eV of the Fermi level it is lowest (0.089) at +0.80 eV."]}, "run_times": {"this_property": ["Our DFT code, r²SCAN single point with density of states (4 atoms, 10×10×10 k-mesh, 19×19×19 k-mesh for the density of states, spin-polarised): 26 s on 4 vCPUs (AMD EPYC)."]}}